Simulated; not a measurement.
{"formula": "NiMnF6", "space_group": "R-3", "property": "lattice thermal conductivity", "of": {"temperature_K": 600}, "method": {"name": "the phonons' Boltzmann equation with three-phonon, four-phonon and isotope scattering but none by spins, and wave-like tunnelling between branches, on forces from r²SCAN+U", "program": "The DFT code, phono3py 4.13 and FourPhonon 1.3, with our own scripts for the force constants", "known_error": "In our test of r²SCAN near 300 K on 7 crystals with such strongly damped phonons, it was typically a factor of 1.4 from the measured value, and mostly too low. None of those was a metal or a magnet, or held hydrogen."}, "notes": ["The crystal is taken as perfectly ordered, and any mixing of its elements on one kind of site, as in a solid solution, would usually lower the conductivity, and greatly if their masses differ widely.", "The conductivity is a mean over directions, for the perfect lattice as it is at 0 K, whether or not that survives to this temperature.", "The force constants were fitted to the forces in 170 randomly displaced supercells, with Born charges found by perturbation theory with PBEsol+U, on the crystal as relaxed in that, with a U of 3.9 eV on Mn and 6.2 eV on Ni.", "The forces are those of the ferromagnetic state that was calculated, at 0 K. Heat that the spins carry is left out, and so is their scattering of phonons. That scattering would lower the lattice's part, above all where the spins are disordered. In our test at 300 K, MnF₂, MnO and MnTe, and NiO and Fe₂O₃ with a U, came out at 0.7 to 1.4 times their measured conductivities, but Cr₂O₃ at 3.4 times.", "The strongest bonds set the cubic forces' share, which says little of a loosely held atom.", "The carriers' medians are weighted by the heat that each mode carries, and that of the free path needn't be the product of the other two. These medians follow whichever modes still carry the heat, so more scattering can raise them.", "Branches are counted from the lowest at each wavevector.", "The phonons' mesh has 1,089 wavevectors, and a listed mode's share of the heat is that of all its equivalent wavevectors together. The modes nearest Γ also stand for the longer waves that the mesh misses, so their shares, and those of the lowest frequencies, depend on the mesh. The four-phonon rates are sampled at random, so the lifetime and share of a mode that is scattered mostly that way can be far off.", "Tunnelling between branches is in the conductivity, and is left out of the shares of the heat and of the medians.", "The grains' walls are taken to scatter every phonon. The values by axis within one grain have the bulk crystal's tunnelling.", "The heat capacity and the diffusivity too are the vibrations' alone.", "Wavevectors q are in the reciprocal axes of the conventional cell.", "The remaining notes are on the crystal's structure and ground state.", "In our tests on five chlorides and bromides, the gap in r²SCAN with a U was up to 1.5 eV too narrow. We have tested no fluoride, whose gap may be several eV too narrow.", "r²SCAN+U can choose the wrong magnetic order, or give one to a crystal that really has none."], "caution": "Some of these results are doubtful; see the notes after them.", "structure": {"cell": {"a": 4.906, "c": 13.204}, "sites": [["Ni", "3a", 0, 0, 0], ["Mn", "3b", 0, 0, 0.5], ["F", "18f", 0.0184, 0.3796, 0.2461]], "relaxed_in": "r²SCAN+U (U = 2.4 eV on Ni and 1.7 eV on Mn)", "starting_structure": "a calculated one from the Materials Cloud three-dimensional crystals database, as copied in the data set Massive Atomic Diversity"}, "values": {"conductivity_W_per_m_K": 4.4, "conductivity_by_axis_W_per_m_K": {"a": 4.0, "b": 4.0, "c": 5.4}, "isotopically_pure_conductivity_W_per_m_K": 4.4, "conductivity_in_100_nm_grains_W_per_m_K": 3.7, "conductivity_by_axis_within_one_100_nm_grain_W_per_m_K": {"a": 3.3, "b": 3.3, "c": 4.5}, "frequency_below_which_heat_is_carried_in_100_nm_grains_cm-1": {"50%": 78, "90%": 211}, "percent_of_heat_by_the_lowest_three_branches_in_100_nm_grains": 84, "lattice_thermal_diffusivity_mm2_per_s": 1.3, "isochoric_heat_capacity_MJ_per_m3_K": 3.39, "heat_carriers": {"median_free_path_nm": 13, "median_speed_km_per_s": 3.3, "median_lifetime_ps": 3.7, "percent_of_heat_capacity_that_carries_half_the_heat": 1.5}, "frequency_below_which_heat_is_carried_cm-1": {"50%": 71, "90%": 175}, "percent_of_heat_by_frequency_cm-1": {"0 to 50": 31, "50 to 100": 44, "100 to 150": 13, "150 to 200": 3, "200 to 250": 2, "250 to 300": 1, "300 to 350": 2, "over 350": 3}, "percent_of_heat_by_branch": {"1": 40, "2": 30, "3": 16, "4": 1, "5": 1, "6": 2, "7 to 24": 9}, "modes_that_carry_the_most_heat": [{"branch": 1, "at": "q = (1/11, 0, 0)", "equivalent_wavevectors": 6, "frequency_cm-1": 21, "speed_km_per_s": 4.2, "lifetime_ps": 29, "percent_of_heat": 5.2}, {"branch": 2, "at": "q = (1/11, 0, 0)", "equivalent_wavevectors": 6, "frequency_cm-1": 25, "speed_km_per_s": 4.8, "lifetime_ps": 16, "percent_of_heat": 3.7}, {"branch": 3, "at": "q = (1/11, 0, 0)", "equivalent_wavevectors": 6, "frequency_cm-1": 35, "speed_km_per_s": 5.7, "lifetime_ps": 7.5, "percent_of_heat": 2.4}, {"branch": 2, "at": "q = (0, 1/11, 1/3)", "equivalent_wavevectors": 6, "frequency_cm-1": 33, "speed_km_per_s": 4.0, "lifetime_ps": 14, "percent_of_heat": 2.2}, {"branch": 1, "at": "q = (0, 1/11, 1/3)", "equivalent_wavevectors": 6, "frequency_cm-1": 28, "speed_km_per_s": 2.9, "lifetime_ps": 20, "percent_of_heat": 1.8}, {"branch": 1, "at": "q = (1/11, 0, 1/3)", "equivalent_wavevectors": 6, "frequency_cm-1": 26, "speed_km_per_s": 2.4, "lifetime_ps": 28, "percent_of_heat": 1.7}, {"branch": 3, "at": "q = (0, 0, 1/3)", "equivalent_wavevectors": 2, "frequency_cm-1": 44, "speed_km_per_s": 5.2, "lifetime_ps": 12, "percent_of_heat": 1.5}, {"branch": 2, "at": "q = (1/11, 1/11, 1/3)", "equivalent_wavevectors": 6, "frequency_cm-1": 42, "speed_km_per_s": 3.9, "lifetime_ps": 11, "percent_of_heat": 1.3}], "heat_capacity_weighted_anharmonic_linewidth_percent_of_frequency": 4.3, "cubic_forces_at_classical_thermal_displacements_percent_of_harmonic": 24, "four_phonon_percent_of_heat_carrying_phonons_scattering": 16, "tunnelling_percent_of_conductivity": 10}, "ground_state": {"method": "r²SCAN+U", "program": "dft", "energy_above_hull_meV_per_atom": 0, "magnetic_order": "ferromagnetic"}, "notes_on_the_results": {"notes": ["The conductivity would be 18% higher without four-phonon scattering, and unchanged in the relaxation-time approximation.", "Our own correction for the longest sound waves, which phono3py's mesh samples poorly, gives 9% of the conductivity.", "Tunnelling isn't calculated again for the mean values without four-phonon scattering, with one isotope of each element and in grains, but is held at 0.47 W/(m K).", "By the fitted force constants, the lowest optical mode at Γ is 143 cm⁻¹, with 100% of its kinetic energy on F; and the lowest mode of the waves that double the cell, at q = (0, 1/2, 1), is 89 cm⁻¹, with 43% of its kinetic energy on F, 31% on Ni and 26% on Mn.", "At 600 K its phonons are strongly damped. Heat then also shifts their frequencies, which is left out, and can change the value by a third or more.", "A separate calculation of its harmonic spectrum, by frozen waves, found no imaginary mode at its own wavevectors."]}, "run_times": {"this_property": ["Drawing of randomly displaced supercells: 1 s on 4 vCPUs (Intel Xeon).", "r²SCAN+U single point, 126 runs (spin-polarised): from 9 s (40 atoms, 2×2×2 k-mesh) to 33 s (32 atoms, 12 k-points) on 16 vCPUs, summing to 34 min.", "r²SCAN+U single point, 48 runs (spin-polarised): from 17 s (24 atoms, 12 k-points) to 38 s (40 atoms, 6 k-points) on 4 vCPUs (AMD EPYC), summing to 20 min.", "PBEsol+U single point, 2 runs (8 atoms, spin-polarised): 5 s (100 k-points) and 13 s (432 k-points) on 4 vCPUs (AMD EPYC).", "PBEsol+U relaxation (8 atoms, 100 k-points, spin-polarised, 7 steps): 10 s on 4 vCPUs (AMD EPYC).", "PBEsol+U single point with band energies, 3 runs (8 atoms, 432 k-points, spin-polarised): from 9 s (bands at 30 k-points) to 18 s (bands at 145 k-points) on 4 vCPUs (AMD EPYC), summing to 37 s.", "PBEsol+U DFPT permittivity and Born charges with their ground state (8 atoms, 196 k-points, spin-polarised): 69 s on 16 vCPUs (AMD EPYC).", "phono3py and FourPhonon, phonon Boltzmann transport with three-phonon scattering and randomly sampled four-phonon processes, after a fit of force constants to given forces (8 atoms, 1,089 three-phonon q-points): 2.9 min on 16 vCPUs (Intel Xeon).", "Together these used 11 vCPU-hours."]}}